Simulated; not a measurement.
{"formula": "ScFe4Ge2", "space_group": "P4_2/mnm", "property": "relaxed structure and formation energy", "method": {"name": "r²SCAN", "program": "dft", "known_error": "On magnetic metals in our tests, it missed measured formation enthalpies by 0.08 eV per atom and volumes by 2% on average. Its competing phases and elements may have used any of our builds. Put on one zero, their energies agreed within 0.13 meV per atom in nine of ten, but about one magnetic run in fifty ended in another state."}, "notes": ["A learned potential took the relaxation's first steps, and DFT finished it. No distortion of lower symmetry was looked for, except any that an order of spins or orbitals brings, so the crystal may be unstable against one.", "The hull is built from a list of measured and predicted phases of these elements, in the same method. Most of those were relaxed by a learned potential and then loosely by DFT, which in a few left the potential's cell as it was.", "In our tests the cohesive energies of 22 transition metals missed by 0.4 eV per atom on average, and a compound carries its elements' errors in proportion.", "The states at the Fermi level are averaged over about 0.1 eV.", "The formation energy is relative to hcp Sc (ferromagnetic in r²SCAN, unlike the real metal; the moments lower that metal by about 40 meV per Sc atom), ferromagnetic bcc Fe and diamond Ge.", "Our list of phases has no other structure of this formula, so none was compared.", "r²SCAN puts the magnetic metals Cr, Fe and Co too low in energy beside many of their compounds, so one that has been made can seem unstable, most of all where that element is among its competing phases. In our tests, the formation energies of CoSb, Co₂P, Zr₂Co, HfCo₂, FeGe, FeSi and Cr₃Si lay about 0.1 to 0.2 eV per atom above measured ones, but those of Pt's alloys with Cr or Fe (CrPt₃, FePt, FePt₃ and Fe₃Pt) lay about as far below.", "r²SCAN can give a metal moments that are too large, or that the real one lacks, and can choose the wrong order."], "caution": "Some of these results are doubtful; see the notes after them.", "structure": {"cell": {"a": 7.052, "c": 3.997}, "sites": [["Sc", "2a", 0, 0, 0], ["Fe", "8i", 0.1407, 0.6006, 0], ["Ge", "4f", 0.29, 0.29, 0]], "relaxed_in": "r²SCAN", "before_relaxation": {"source": "a calculated one, made by putting other elements into a structure from the Materials Project or the Crystallography Open Database and relaxing it with the learned potential PET-OMat", "space_group": "P4_2/mnm", "cell": {"a": 6.984, "c": 3.891}, "sites": [["Sc", "2a", 0, 0, 0], ["Fe", "8i", 0.1387, 0.5962, 0], ["Ge", "4f", 0.2862, 0.2862, 0]]}}, "values": {"formation_energy_eV_per_atom": -0.23, "energy_above_hull_meV_per_atom": 74, "cohesive_energy_eV_per_atom": 4.58, "band_gap_eV": 0.0, "states_at_fermi_level_per_eV_per_atom": 0.62, "unenhanced_sommerfeld_coefficient_mJ_per_K2_per_mol_of_atoms": 1.47, "density_g_per_cm3": 6.91, "volume_Å3_per_atom": 14.2, "magnetic_order": "antiferromagnetic", "kind_of_order_is_decided_in_this_method": true, "net_moment_μB_per_formula_unit": 0.0, "dimensions_of_bonding": 3, "is_polar": false, "nearest_neighbours_Å": {"Fe–Ge": 2.43, "Sc–Ge": 2.89}, "neighbours": {"Sc": "6 Ge at 2.89 Å and 12 Fe (4 at 2.99 and 8 at 3.30 Å)", "Fe": "3 Ge (1 at 2.43 and 2 at 2.45 Å), 6 Fe (1 at 2.44, 1 at 2.58 and 4 at 2.64 Å) and 3 Sc (1 at 2.99 and 2 at 3.30 Å) [1 more Ge at 3.13 Å]", "Ge": "6 Fe (2 at 2.43 and 4 at 2.45 Å) and 3 Sc at 2.89 Å"}, "shortest_distances_of_other_pairs_Å": {"Sc–Sc": 4.0, "Ge–Ge": 4.0}, "lowest_mixture_of_other_formulas": [{"formula": "Fe3Ge", "space_group": "Pm-3m", "share_of_atoms": 0.476, "formation_energy_eV_per_atom": -0.075, "structure_is_from": "the Materials Project"}, {"formula": "ScGe", "space_group": "Cmcm", "share_of_atoms": 0.286, "formation_energy_eV_per_atom": -0.895, "structure_is_from": "the Materials Project"}, {"formula": "Fe9Ge", "space_group": "C2/m", "share_of_atoms": 0.238, "formation_energy_eV_per_atom": -0.05, "structure_is_by_analogy": true}], "energy_above_that_mixture_meV_per_atom": 74}, "notes_on_the_results": {"notes": ["In a separate calculation of its elastic constants at 0 K, a strain lowered the structure's energy, so it came out mechanically unstable. These values are for it undistorted.", "The relaxed crystal is itself among the listed phases, one built by analogy with a form of ScFe₄Si₂.", "In its magnetic order, a distortion shifts atoms by up to 0.03 Å, which is averaged out in the structure that is given."]}, "run_times": {"relaxation_and_ground_state": ["The learned potential PET-OMat, first guess at the structure, which DFT may not use (14 atoms): 11 s on 4 vCPUs (AMD EPYC).", "r²SCAN single point, 22 runs: from 8 s (14 atoms, 48 k-points, spin-polarised) to 3.0 min (28 atoms, 108 k-points, spin-polarised, light settings) on 4 vCPUs, summing to 25 min.", "r²SCAN single point, 14 runs (spin-polarised): from 7 s (14 atoms, 216 k-points, light settings) to 84 s (28 atoms, 108 k-points, light settings) on 16 vCPUs, summing to 5.3 min.", "r²SCAN single point, 2 runs (28 atoms, spin-polarised): 4 s (256 k-points) and 4 s (264 k-points) on one H100 GPU.", "r²SCAN relaxation, 4 runs (spin-polarised): from 22 s (14 atoms, 192 k-points, 2 steps) to 72 s (14 atoms, 192 k-points, 9 steps) on 4 vCPUs, summing to 3.4 min.", "r²SCAN relaxation, 2 runs (28 atoms, 96 k-points, spin-polarised): 4 s (2 steps) and 7 s (9 steps) on one H100 GPU.", "r²SCAN relaxation, 3 runs (spin-polarised): from 17 s (14 atoms, 192 k-points, 2 steps) to 2.1 min (28 atoms, 96 k-points, 15 steps) on 16 vCPUs (AMD EPYC), summing to 3.4 min.", "r²SCAN single point with band energies (28 atoms, 256 k-points, bands at 95 k-points, spin-polarised): 2.9 min on 16 vCPUs (AMD EPYC).", "Together these used 5.0 vCPU-hours and 19 s of an H100."]}}